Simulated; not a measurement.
{"material": "Hf₃Rh₅ on GaN(000-1)", "family": "contacts to nitride semiconductors", "design": {"semiconductor": "GaN", "face": "(000-1)", "contact": "Hf3Rh5"}, "name": "Hf₃Rh₅ on GaN(000-1)", "semiconductor": "GaN", "semiconductor_face": "(000-1)", "contact": "Hf3Rh5", "contact_structure": "relaxed from COD 1523697", "contact_space_group": "Pbam", "spin": "none, so any magnetic order is left out", "terminating_element": null, "segregated_element": null, "method": "Periodic cells of alternating semiconductor and contact, each with two interfaces and its own orientation of the contact, which takes the strain. The learned potential PET-MAD chose each cell's endings and arrangement. Our DFT code then relaxed all but the semiconductor's middle in r²SCAN (PAW, 480 eV). A barrier joins r²SCAN's Fermi level to the bulk's HSE06 band edges through the electrostatic potential in that middle, with spin–orbit coupling in the valence edge. It is the named face's, and the interface energy is the mean of that face's and the opposite one's. The interface energy is against the bulk semiconductor and the strained contact, whose strain energy is the learned potential's, at the chemical potentials given, which are in the middle of any range that is left free, and against the pure element for any added atoms. That with no reservoir has each cell at the potentials that favour it least, of those that the two crystals allow. A relaxation has settled once its forces are under 0.12 eV/Å and the next step promises under 0.03 eV, or once they are under 0.35 eV/Å and two steps have gained under 0.03 eV.", "check_against_measurements": {"summary": "This method failed its comparison with measurements on such contacts. Against published electron barriers of 13 contacts on GaN and AlN, it was 1.16 eV off (root mean square), though studies of n-type and p-type layers differ by more than that among themselves. Within one study, the difference between two contacts was 1.00 eV off, which is worse than the 0.42 eV of predicting none. AlGaN₂, BN, most compounds and interface energies are unchecked. That comparison came before the search was made to favour stoichiometric faces, and a rerun of most of its cases was still worse than predicting none. The calculated gaps of GaN and AlN are 3.15 and 5.61 eV, against a measured 3.43 (Liu et al., MRS Proceedings) and 6.02 (Physical Review B 82, 075208, 2010). So these values are this method's, and aren't known to be a real contact's.", "properties": {}}, "notes": ["on this polar face the barrier is rough, as the potential's slope in the semiconductor's middle is followed in a straight line to the face", "every interface is clean and at 0 K; the search lets the outer 3 to 4 Å of each crystal mix, which for a reactive metal can take up most or all of the contact, as that may be only 11 Å thick", "the search is short and can miss the lowest arrangement, and the barriers have no image lowering or band bending", "the k-mesh is shifted to leave out the zone's centre, so states at a band's very edge aren't sampled; a negative barrier means that the Fermi level lies in the band, and its size is rough", "VASP supplied the band edges' small steps from the k-mesh to the true extrema, and the spin–orbit shift", "in choosing the cells, any more or less N than a stoichiometric face has was priced at whichever end of the semiconductor's range of chemical potentials favours it least", "the search could add or remove outer atoms, so the element that meets the contact needn't be the one that usually ends this face"], "caution": "Some of these results are doubtful; see the notes after them.", "electron_barrier_eV": 1.08, "hole_barrier_eV": 2.07, "hse06_band_gap_eV": 3.15, "interface_energy_J_per_m2": 1.92, "interface_energy_with_no_reservoir_J_per_m2": 2.67, "values_are": "means over the cells", "cells_without_a_result": 0, "barrier_standard_error_eV": 0.27, "barrier_standard_error_is": "from the 0.27 eV by which such a contact's cells usually scatter", "chemical_potentials_against_the_elements_eV": {"Ga": -0.65, "N": -0.65, "Hf": -1.26, "Rh": -0.76}, "cells": [{"contact_face": "(010)", "contact_strains_percent": [-0.4, -1.0], "area_angstrom2": 70.4, "formula": "Ga72Hf37N72Rh53", "electron_barrier_eV": 1.08, "hole_barrier_eV": 2.07, "interface_energy_J_per_m2": 1.92, "rough_electron_barrier_at_the_opposite_face_eV": 1.17, "depth_of_the_deepest_atom_whose_bonding_differs_from_the_bulks_angstrom": 5.2, "k_mesh": [6, 2, 1], "largest_force_eV_per_angstrom": 0.093, "relaxation_settled": true, "thickest_mixed_layer_angstrom": 2.2, "contact_atoms": 90, "contact_atoms_over_3.6_angstrom_from_the_semiconductors": 71, "structure_from_the_learned_potential": {"lattice_angstrom": [[4.783, 2.761, 0.0], [-6.377, 11.045, 0.0], [1.651, 1.468, 45.184]], "species": ["Hf", "Hf", "Hf", "Rh", "Rh", "Rh", "Hf", "Rh", "Rh", "Hf", "Rh", "Hf", "Rh", "Rh", "Rh", "Hf", "Hf", "Hf", "Ga", "Ga", "Ga", "Ga", "N", "N", "N", "Ga", "Hf", "Ga", "N", "N", "Ga", "N", "N", "N", "Ga", "N", "Ga", "Ga", "N", "Ga", "N", "Ga", "Ga", "N", "Ga", "N", "N", "Ga", "N", "Ga", "N", "Ga", "Ga", "Ga", "Ga", "Ga", "Ga", "Ga", "Ga", "N", "N", "N", "N", "N", "N", "N", "N", "Ga", "Ga", "Ga", "Ga", "Ga", "Ga", "Ga", "Ga", "N", "N", "N", "N", "N", "N", "N", "N", "Ga", "Ga", "Ga", "Ga", "Ga", "Ga", "Ga", "Ga", "N", "N", "N", "N", "N", "N", "N", "N", "Ga", "Ga", "Ga", "Ga", "Ga", "Ga", "Ga", "Ga", "N", "N", "N", "N", "N", "N", "N", "N", "Ga", "Ga", "Ga", "Ga", "Ga", "Ga", "Ga", "Ga", "N", "N", "N", "N", "N", "N", "N", "N", "Ga", "Ga", "Ga", "Ga", "Ga", "Ga", "Ga", "Ga", "N", "N", "N", "N", "N", "N", "N", "N", "Ga", "Ga", "Ga", "Ga", "Ga", "Ga", "Ga", "Ga", "N", "N", "N", "N", "N", "N", "N", "N", "Hf", "Hf", "Hf", "Rh", "Rh", "Hf", "Hf", "Rh", "Rh", "Rh", "Hf", "Rh", "Rh", "Rh", "Hf", "Hf", "Hf", "Rh", "Rh", "Rh", "Rh", "Rh", "Rh", "Hf", "Hf", "Hf", "Rh", "Rh", "Rh", "Hf", "Hf", "Hf", "Rh", "Rh", "Rh", "Rh", "Rh", "Rh", "Hf", "Hf", "Hf", "Rh", "Rh", "Rh", "Rh", "Rh", "Rh", "Hf", "Hf", "Hf", "Rh", "Rh", "Rh", "Hf", "Hf", "Hf", "Rh", "Rh", "Rh", "Rh", "Rh", "Rh", "Hf", "Hf", "Hf", "Rh", "Rh", "Rh", "Rh", "Rh", "Rh"], "cartesian_positions_angstrom": [[-0.156, 2.359, -16.614], [-4.29, 9.556, -16.511], [-2.316, 6.051, -16.472], [2.296, 3.894, -16.162], [-1.775, 10.976, -16.094], [0.231, 7.435, -16.014], [-3.704, 12.51, -15.199], [-6.194, 11.085, -15.096], [-2.019, 3.71, -14.953], [0.265, 5.118, -14.794], [-4.066, 7.348, -14.639], [-1.607, 8.707, -14.667], [0.805, 2.771, -13.928], [-3.518, 10.254, -13.814], [-1.53, 6.563, -13.219], [3.19, 4.258, -13.502], [-1.125, 11.67, -13.457], [1.216, 7.596, -13.248], [-5.247, 11.676, -12.813], [1.434, 2.969, -11.461], [-3.172, 10.898, -11.331], [-0.051, 5.764, -11.241], [-1.346, 11.739, -11.376], [3.111, 4.135, -11.438], [1.651, 6.826, -11.257], [-1.384, 8.321, -10.992], [-2.123, 13.595, -10.664], [-1.609, 3.093, -10.585], [0.161, 3.987, -10.439], [0.145, 9.298, -10.128], [-4.486, 8.284, -10.832], [-3.012, 9.3, -10.204], [-3.891, 12.568, -10.352], [-1.364, 6.609, -9.99], [-2.917, 5.927, -10.814], [0.166, 0.231, -8.81], [1.871, 1.199, -8.525], [0.2, 3.885, -8.458], [-1.589, 2.954, -8.615], [-3.077, 9.388, -8.208], [-4.712, 8.482, -7.532], [-1.482, 6.589, -8.1], [0.05, 9.371, -8.15], [-3.115, 5.655, -7.5], [3.471, 3.956, -7.693], [1.688, 2.918, -7.615], [-3.114, 11.238, -7.568], [-1.51, 12.392, -7.676], [0.099, 5.601, -7.512], [1.686, 6.566, -7.897], [-1.524, 8.433, -7.495], [-4.744, 8.317, -5.512], [-3.224, 11.081, -5.549], [-3.151, 5.568, -5.497], [-1.567, 8.345, -5.526], [-1.545, 2.642, -5.46], [0.016, 5.514, -5.522], [-0.062, 0.009, -5.523], [1.56, 2.744, -5.6], [-1.595, 11.935, -4.878], [-4.824, 11.972, -4.914], [0.038, 9.232, -4.893], [-3.169, 9.242, -4.899], [1.64, 6.44, -4.948], [-1.554, 6.48, -4.904], [3.114, 3.608, -4.786], [-0.012, 3.675, -4.917], [-1.594, 11.965, -2.917], [-4.783, 11.965, -2.917], [0.0, 9.204, -2.917], [-3.188, 9.204, -2.917], [1.594, 6.443, -2.917], [-1.594, 6.443, -2.917], [3.188, 3.682, -2.917], [0.0, 3.682, -2.917], [-4.783, 8.284, -2.277], [-3.188, 11.045, -2.277], [-3.188, 5.522, -2.277], [-1.594, 8.284, -2.277], [-1.594, 2.761, -2.277], [0.0, 5.522, -2.277], [0.0, 0.0, -2.277], [1.594, 2.761, -2.277], [-4.783, 8.284, -0.32], [-3.188, 11.045, -0.32], [-3.188, 5.522, -0.32], [-1.594, 8.284, -0.32], [-1.594, 2.761, -0.32], [0.0, 5.522, -0.32], [0.0, 0.0, -0.32], [1.594, 2.761, -0.32], [-1.594, 11.965, 0.32], [-4.783, 11.965, 0.32], [0.0, 9.204, 0.32], [-3.188, 9.204, 0.32], [1.594, 6.443, 0.32], [-1.594, 6.443, 0.32], [3.188, 3.682, 0.32], [0.0, 3.682, 0.32], [-1.594, 11.965, 2.277], [-4.783, 11.965, 2.277], [0.0, 9.204, 2.277], [-3.188, 9.204, 2.277], [1.594, 6.443, 2.277], [-1.594, 6.443, 2.277], [3.188, 3.682, 2.277], [0.0, 3.682, 2.277], [-4.783, 8.284, 2.917], [-3.188, 11.045, 2.917], [-3.188, 5.522, 2.917], [-1.594, 8.284, 2.917], [-1.594, 2.761, 2.917], [0.0, 5.522, 2.917], [0.0, 0.0, 2.917], [1.594, 2.761, 2.917], [-4.791, 8.299, 4.87], [-3.182, 11.052, 4.876], [-3.191, 5.532, 4.858], [-1.599, 8.297, 4.857], [-1.586, 2.753, 4.86], [0.0, 5.518, 4.847], [0.002, -0.007, 4.878], [1.6, 2.757, 4.867], [-1.597, 11.966, 5.568], [-4.782, 11.961, 5.528], [-0.007, 9.218, 5.499], [-3.194, 9.211, 5.524], [1.594, 6.441, 5.465], [-1.587, 6.454, 5.479], [3.191, 3.676, 5.525], [0.006, 3.679, 5.502], [1.582, 6.43, 7.386], [-1.564, 6.464, 7.408], [-0.014, 9.227, 7.435], [-3.198, 9.211, 7.468], [0.012, 3.684, 7.443], [-4.785, 11.958, 7.474], [3.187, 3.673, 7.476], [-1.597, 11.967, 7.544], [-3.176, 5.524, 7.967], [3.172, 5.542, 8.05], [0.007, 5.526, 8.077], [-1.6, 8.299, 8.098], [1.592, 2.744, 8.125], [-4.761, 8.275, 8.165], [0.002, 0.02, 8.167], [-3.212, 11.032, 8.18], [-3.099, 5.534, 9.841], [-1.628, 2.866, 9.96], [-1.586, 8.274, 10.042], [-0.001, 5.518, 10.045], [1.566, 2.756, 10.076], [-4.708, 8.21, 10.12], [-0.018, 0.075, 10.117], [-3.233, 11.01, 10.132], [-1.598, 6.433, 10.606], [-0.029, 3.686, 10.629], [-1.578, 11.962, 10.606], [3.134, 3.778, 10.652], [0.073, 9.092, 10.675], [1.542, 6.504, 10.731], [-3.142, 9.19, 10.898], [-4.772, 11.975, 10.918], [0.614, 7.794, 12.298], [2.622, 4.477, 12.566], [-1.494, 11.92, 12.655], [0.127, 3.47, 12.741], [-1.753, 6.501, 12.767], [-2.807, 8.829, 13.05], [1.486, 1.307, 13.089], [-0.11, 10.255, 13.905], [2.417, 6.75, 14.132], [4.102, 2.803, 14.027], [0.063, 5.481, 14.46], [-2.764, 11.092, 14.793], [-0.732, 7.903, 14.958], [1.767, 3.584, 15.07], [-2.993, 6.253, 15.423], [-0.704, 2.364, 15.482], [-5.045, 9.785, 15.469], [1.447, 1.196, 16.477], [-0.925, 4.816, 16.69], [-2.875, 8.672, 16.51], [3.795, 2.603, 16.727], [1.542, 6.219, 16.722], [-0.491, 10.035, 16.667], [-2.717, 11.151, 17.68], [1.519, 3.734, 17.749], [-0.632, 7.47, 17.667], [-5.002, 9.835, 18.165], [-0.751, 2.41, 18.194], [-2.919, 6.158, 18.146], [4.219, 2.854, 19.381], [2.097, 6.568, 19.333], [-0.047, 10.244, 19.333], [1.832, 1.476, 19.327], [-0.289, 5.194, 19.332], [-2.432, 8.862, 19.308], [-1.952, 11.568, 20.518], [2.292, 4.229, 20.514], [0.168, 7.904, 20.493], [-4.219, 10.264, 20.935], [0.028, 2.904, 20.933], [-2.109, 6.603, 20.917], [-0.074, 0.393, 22.012], [-2.207, 4.083, 21.979], [-4.341, 7.754, 21.993], [2.316, 1.776, 22.145], [0.184, 5.466, 22.136], [-1.948, 9.133, 22.138], [-1.828, 11.646, 23.205], [2.418, 4.298, 23.196], [0.29, 7.978, 23.185], [-4.335, 10.193, 23.635], [-0.093, 2.847, 23.625], [-2.227, 6.531, 23.618], [1.842, 1.493, 24.788], [-0.306, 5.203, 24.778], [-2.413, 8.848, 24.806], [4.245, 2.882, 24.834], [2.082, 6.586, 24.813], [-0.033, 10.228, 24.808], [-2.614, 11.174, 25.98], [1.613, 3.851, 25.927], [-0.492, 7.53, 26.005], [-5.111, 9.705, 26.396], [-0.914, 2.414, 26.362], [-3.003, 6.087, 26.418], [1.256, 1.163, 27.376], [-0.795, 4.941, 27.418], [-2.839, 8.588, 27.507], [3.638, 2.51, 27.57], [1.568, 6.355, 27.703], [-0.419, 9.954, 27.692]]}, "structure_relaxed_in_r2scan": {"lattice_angstrom": [[4.783, 2.761, 0.0], [-6.377, 11.045, 0.0], [1.667, 1.388, 45.202]], "species": ["Hf", "Hf", "Hf", "Rh", "Rh", "Rh", "Hf", "Rh", "Rh", "Hf", "Rh", "Hf", "Rh", "Rh", "Rh", "Hf", "Hf", "Hf", "Ga", "Ga", "Ga", "Ga", "N", "N", "N", "Ga", "Hf", "Ga", "N", "N", "Ga", "N", "N", "N", "Ga", "N", "Ga", "Ga", "N", "Ga", "N", "Ga", "Ga", "N", "Ga", "N", "N", "Ga", "N", "Ga", "N", "Ga", "Ga", "Ga", "Ga", "Ga", "Ga", "Ga", "Ga", "N", "N", "N", "N", "N", "N", "N", "N", "Ga", "Ga", "Ga", "Ga", "Ga", "Ga", "Ga", "Ga", "N", "N", "N", "N", "N", "N", "N", "N", "Ga", "Ga", "Ga", "Ga", "Ga", "Ga", "Ga", "Ga", "N", "N", "N", "N", "N", "N", "N", "N", "Ga", "Ga", "Ga", "Ga", "Ga", "Ga", "Ga", "Ga", "N", "N", "N", "N", "N", "N", "N", "N", "Ga", "Ga", "Ga", "Ga", "Ga", "Ga", "Ga", "Ga", "N", "N", "N", "N", "N", "N", "N", "N", "Ga", "Ga", "Ga", "Ga", "Ga", "Ga", "Ga", "Ga", "N", "N", "N", "N", "N", "N", "N", "N", "Ga", "Ga", "Ga", "Ga", "Ga", "Ga", "Ga", "Ga", "N", "N", "N", "N", "N", "N", "N", "N", "Hf", "Hf", "Hf", "Rh", "Rh", "Hf", "Hf", "Rh", "Rh", "Rh", "Hf", "Rh", "Rh", "Rh", "Hf", "Hf", "Hf", "Rh", "Rh", "Rh", "Rh", "Rh", "Rh", "Hf", "Hf", "Hf", "Rh", "Rh", "Rh", "Hf", "Hf", "Hf", "Rh", "Rh", "Rh", "Rh", "Rh", "Rh", "Hf", "Hf", "Hf", "Rh", "Rh", "Rh", "Rh", "Rh", "Rh", "Hf", "Hf", "Hf", "Rh", "Rh", "Rh", "Hf", "Hf", "Hf", "Rh", "Rh", "Rh", "Rh", "Rh", "Rh", "Hf", "Hf", "Hf", "Rh", "Rh", "Rh", "Rh", "Rh", "Rh"], "cartesian_positions_angstrom": [[-0.171, 2.383, -16.617], [-4.326, 9.645, -16.521], [-2.366, 6.093, -16.509], [2.274, 3.924, -16.198], [-1.809, 11.068, -16.136], [0.171, 7.46, -16.036], [-3.696, 12.58, -15.175], [-6.179, 11.143, -15.092], [-2.095, 3.714, -15.026], [0.161, 5.12, -14.779], [-4.122, 7.404, -14.758], [-1.677, 8.767, -14.703], [0.802, 2.815, -13.904], [-3.514, 10.343, -13.778], [-1.569, 6.628, -13.255], [3.173, 4.338, -13.531], [-1.075, 11.708, -13.442], [1.186, 7.653, -13.312], [-5.274, 11.73, -12.794], [1.419, 3.06, -11.473], [-3.188, 10.984, -11.313], [-0.095, 5.859, -11.278], [-1.36, 11.847, -11.348], [3.102, 4.222, -11.466], [1.598, 6.915, -11.359], [-1.441, 8.391, -11.001], [-2.176, 13.699, -10.638], [-1.643, 3.211, -10.679], [0.137, 4.084, -10.484], [0.098, 9.35, -10.132], [-4.605, 8.405, -10.596], [-3.052, 9.384, -10.178], [-3.943, 12.643, -10.348], [-1.432, 6.672, -10.007], [-2.971, 6.035, -10.91], [0.041, 0.406, -8.796], [1.813, 1.275, -8.51], [0.115, 3.946, -8.494], [-1.697, 3.087, -8.763], [-3.104, 9.459, -8.178], [-4.749, 8.517, -7.564], [-1.539, 6.631, -8.114], [0.014, 9.397, -8.141], [-3.158, 5.699, -7.481], [3.32, 4.165, -7.755], [1.624, 3.003, -7.621], [-3.161, 11.3, -7.561], [-1.56, 12.537, -7.599], [0.038, 5.65, -7.512], [1.621, 6.62, -7.916], [-1.56, 8.472, -7.484], [-4.768, 8.323, -5.528], [-3.232, 11.101, -5.546], [-3.161, 5.562, -5.486], [-1.584, 8.353, -5.52], [-1.529, 2.63, -5.549], [0.012, 5.521, -5.517], [-0.029, -0.058, -5.512], [1.566, 2.774, -5.592], [-1.597, 11.879, -4.812], [-4.823, 11.986, -4.895], [0.028, 9.234, -4.887], [-3.191, 9.244, -4.898], [1.632, 6.445, -4.922], [-1.568, 6.49, -4.894], [3.156, 3.591, -4.794], [-0.008, 3.691, -4.889], [-1.594, 11.965, -2.917], [-4.783, 11.965, -2.917], [0.0, 9.204, -2.917], [-3.188, 9.204, -2.917], [1.594, 6.443, -2.917], [-1.594, 6.443, -2.917], [3.188, 3.682, -2.917], [0.0, 3.682, -2.917], [-4.783, 8.284, -2.277], [-3.188, 11.045, -2.277], [-3.188, 5.522, -2.277], [-1.594, 8.284, -2.277], [-1.594, 2.761, -2.277], [0.0, 5.522, -2.277], [0.0, 0.0, -2.277], [1.594, 2.761, -2.277], [-4.783, 8.284, -0.32], [-3.188, 11.045, -0.32], [-3.188, 5.522, -0.32], [-1.594, 8.284, -0.32], [-1.594, 2.761, -0.32], [0.0, 5.522, -0.32], [0.0, 0.0, -0.32], [1.594, 2.761, -0.32], [-1.594, 11.965, 0.32], [-4.783, 11.965, 0.32], [0.0, 9.204, 0.32], [-3.188, 9.204, 0.32], [1.594, 6.443, 0.32], [-1.594, 6.443, 0.32], [3.188, 3.682, 0.32], [0.0, 3.682, 0.32], [-1.594, 11.965, 2.277], [-4.783, 11.965, 2.277], [0.0, 9.204, 2.277], [-3.188, 9.204, 2.277], [1.594, 6.443, 2.277], [-1.594, 6.443, 2.277], [3.188, 3.682, 2.277], [0.0, 3.682, 2.277], [-4.783, 8.284, 2.917], [-3.188, 11.045, 2.917], [-3.188, 5.522, 2.917], [-1.594, 8.284, 2.917], [-1.594, 2.761, 2.917], [0.0, 5.522, 2.917], [0.0, 0.0, 2.917], [1.594, 2.761, 2.917], [-4.79, 8.302, 4.875], [-3.182, 11.054, 4.881], [-3.187, 5.535, 4.864], [-1.597, 8.299, 4.862], [-1.582, 2.755, 4.866], [0.004, 5.519, 4.853], [0.004, -0.004, 4.884], [1.604, 2.759, 4.875], [-1.595, 11.97, 5.566], [-4.778, 11.963, 5.526], [-0.004, 9.222, 5.492], [-3.191, 9.215, 5.518], [1.6, 6.444, 5.458], [-1.581, 6.458, 5.473], [3.196, 3.68, 5.526], [0.011, 3.682, 5.502], [1.591, 6.435, 7.389], [-1.557, 6.469, 7.412], [-0.01, 9.235, 7.439], [-3.193, 9.216, 7.473], [0.019, 3.688, 7.456], [-4.778, 11.963, 7.484], [3.196, 3.683, 7.491], [-1.591, 11.974, 7.553], [-3.173, 5.532, 7.944], [3.179, 5.55, 8.053], [0.015, 5.533, 8.067], [-1.594, 8.305, 8.083], [1.604, 2.749, 8.117], [-4.758, 8.285, 8.158], [0.01, 0.024, 8.168], [-3.202, 11.037, 8.177], [-3.108, 5.534, 9.828], [-1.632, 2.893, 9.984], [-1.582, 8.278, 10.048], [0.018, 5.536, 10.056], [1.576, 2.755, 10.09], [-4.709, 8.218, 10.135], [-0.008, 0.074, 10.144], [-3.232, 11.008, 10.146], [-1.601, 6.432, 10.574], [-0.012, 3.694, 10.622], [-1.578, 11.96, 10.625], [3.144, 3.795, 10.644], [0.081, 9.099, 10.64], [1.542, 6.549, 10.713], [-3.138, 9.18, 10.897], [-4.766, 11.981, 10.917], [0.635, 7.895, 12.348], [2.703, 4.406, 12.597], [-1.548, 11.861, 12.672], [0.168, 3.464, 12.715], [-1.666, 6.501, 12.69], [-2.83, 8.776, 13.069], [1.474, 1.276, 13.132], [-0.181, 10.207, 13.955], [2.439, 6.715, 14.076], [4.051, 2.734, 14.061], [0.084, 5.468, 14.424], [-2.826, 11.034, 14.8], [-0.796, 7.835, 15.014], [1.713, 3.551, 15.148], [-3.04, 6.167, 15.432], [-0.754, 2.327, 15.515], [-5.094, 9.743, 15.505], [1.43, 1.16, 16.505], [-0.878, 4.811, 16.665], [-2.91, 8.626, 16.522], [3.76, 2.574, 16.77], [1.555, 6.224, 16.706], [-0.526, 9.982, 16.705], [-2.752, 11.111, 17.716], [1.492, 3.728, 17.793], [-0.635, 7.426, 17.705], [-5.034, 9.803, 18.183], [-0.759, 2.394, 18.202], [-2.91, 6.136, 18.143], [4.166, 2.816, 19.398], [2.076, 6.542, 19.323], [-0.072, 10.198, 19.334], [1.786, 1.44, 19.366], [-0.318, 5.161, 19.367], [-2.462, 8.821, 19.316], [-1.99, 11.521, 20.537], [2.244, 4.202, 20.548], [0.135, 7.861, 20.523], [-4.264, 10.213, 20.932], [-0.014, 2.869, 20.94], [-2.149, 6.566, 20.924], [-0.103, 0.359, 21.997], [-2.241, 4.05, 21.972], [-4.381, 7.708, 21.992], [2.3, 1.744, 22.18], [0.15, 5.432, 22.176], [-1.984, 9.095, 22.151], [-1.86, 11.602, 23.214], [2.378, 4.264, 23.215], [0.248, 7.942, 23.201], [-4.375, 10.155, 23.62], [-0.134, 2.806, 23.62], [-2.264, 6.496, 23.611], [1.81, 1.458, 24.789], [-0.331, 5.169, 24.784], [-2.434, 8.826, 24.798], [4.21, 2.845, 24.824], [2.059, 6.55, 24.81], [-0.052, 10.203, 24.814], [-2.632, 11.156, 26.006], [1.597, 3.818, 25.964], [-0.512, 7.504, 26.024], [-5.123, 9.686, 26.377], [-0.921, 2.38, 26.349], [-3.023, 6.067, 26.401], [1.273, 1.147, 27.387], [-0.836, 4.902, 27.408], [-2.872, 8.553, 27.485], [3.664, 2.507, 27.596], [1.549, 6.304, 27.729], [-0.46, 9.933, 27.701]]}}], "notes_on_the_results": {"notes": ["in its cell the two crystals have mixed, so the interface isn't abrupt: the barrier there is that of the mixed layer found, and not of the contact's own crystal and face, and the interface energy includes the heat of that reaction, as far as this thin cell and short search let it go", "the search could add or remove atoms at the chemical potentials given, as if from a reservoir, and the interface energy includes what that gained; had the two crystals been their only source, with pure elements left over, the same cells would give 2.67 J/m², or less if those elements reacted in turn"]}, "run_times": ["structure search with the learned potential PET-MAD (234 atoms): 1,052 s on 16 vCPUs (AMD EPYC).", "r²SCAN relaxation in our DFT code (234 atoms): 1,320 s on 16 vCPUs (Intel Xeon).", "r²SCAN single point in our DFT code (234 atoms): 700 s on 60 vCPUs (AMD EPYC)."]}